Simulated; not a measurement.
{"formula": "PbF2", "space_group": "Fm-3m", "property": "the elastic constants, and the bulk, shear and Young's moduli", "method": {"name": "small strains, starting from the crystal as relaxed in PBE", "program": "our DFT code", "run_in": "PBE", "as_run": ["Our DFT code strained the relaxed crystal, in PBE."], "in_general": "The cell is strained slightly along each independent direction, its atoms are relaxed, and the elastic constants are read from the stresses, in the ground state's own method and magnetic order. The moduli are Hill's means for a dense polycrystal at 0 K. They say how a perfect crystal gives at first, and nothing of when it yields or breaks. Our DFT code, VASP or ABINIT gives the forces and stresses, and our own scripts fit the constants to them. Outside our DFT code they also relax the atoms, and they correct VASP's stress for its cutoff."}, "notes": ["Our DFT code strained the relaxed crystal, in PBE."], "values": {"bulk_modulus_in_GPa": 67, "shear_modulus_in_GPa": 23, "Young's_modulus_in_GPa": 61}, "structure": {"cell": {"a": 6.001}, "sites": [["Pb", "4a", 0, 0, 0], ["F", "8c", 0.25, 0.25, 0.25]], "relaxed_in": "PBE", "starting_structure": "a measured one from the Crystallography Open Database"}, "notes_on_the_results": {"notes": ["Elastic constants in GPa (atoms relaxed under strains of about 1%): C₁₁ = 102, C₁₂ = 48.6, C₄₄ = 20.1.", "A polycrystal, by Hill's mean: bulk modulus 66.6 GPa, shear modulus 22.6 GPa, Young's modulus 60.9 GPa, Poisson's ratio 0.35."]}, "run_times": {"this_calculation": ["Our DFT code, PBE relaxation in a fixed cell for the elastic constants, 2 runs (3 atoms, 7×7×7 k-mesh, 3 steps): 7 to 10 s each on 4 vCPUs (Intel Xeon)."]}}